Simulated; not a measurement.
{"formula": "Sr4AlRuO8", "space_group": "Cmmm", "property": "surface energy and band edges", "of": {"face": "(0 1 0)", "termination": "2 O, with 2 Sr at 0.14 Å beneath it as cut"}, "method": {"name": "r²SCAN on a slab, with HSE06 for the band edges that are marked so", "program": "dft", "known_error": "Magnets with a gap are untested, and on ten faces of other crystals ionisation energies were on average 0.8 eV too low in r²SCAN and 0.4 eV off in HSE06, and up to 1.7 and 1.1 too low."}, "notes": ["The slab was started in the crystal's magnetic order, and no other was tried at the face.", "The moments are sizes, for each element's outermost atoms, however deep those lie. Each is within a sphere whose radius is about 0.4 of its atom's shortest bond, so a change in that bond at the face changes the value by that alone.", "The cut breaks 13.6 Sr–O (2.47 to 2.49 Å) bonds per nm², for the two new faces together.", "The slab's atoms weren't shaken in DFT, so any distortion that orders the orbitals at the face may have been missed. In our tests with a U on six faces whose ions have a choice of orbitals, shaking lowered two surface energies, by 12 and 23%.", "The slab is bare and stoichiometric. A learned potential (PET-OMat) chose its cut and starting positions, from which r²SCAN relaxed it, with its middle held. A reconstruction may have been missed.", "The remaining notes are on the crystal's structure and ground state.", "r²SCAN can choose the wrong magnetic order, or give one to a crystal that really has none."], "caution": "The crystal's structure or ground state is in some doubt; see the notes after the results.", "values": {"surface_energy_J_per_m2": 0.73, "ionisation_energy_eV": 3.58, "electron_affinity_eV": 2.25, "ionisation_energy_hse06_eV": 4.44, "electron_affinity_hse06_eV": 1.96, "gap_at_face_eV": 1.33, "tensile_surface_stress_averaged_over_directions_N_per_m": 1.6, "outer_atoms_move_out_from_slab_middle_A": {"O": -0.01}, "moment_within_spheres_of_topmost_atoms_μB": {"Ru": 1.49}, "their_moment_within_spheres_in_the_crystal_μB": {"Ru": 1.48}}, "structure": {"cell": {"a": 5.434, "b": 12.527, "c": 5.431}, "sites": [["Sr", "4i", 0, 0.3528, 0], ["Sr", "4j", 0, 0.1435, 0.5], ["Al", "2a", 0, 0, 0], ["Ru", "2c", 0.5, 0, 0.5], ["O", "4i", 0, 0.1541, 0], ["O", "4j", 0, 0.3408, 0.5], ["O", "8o", 0.2486, 0, 0.249]], "relaxed_in": "r²SCAN", "starting_structure": "a calculated one, made by putting other elements into a structure from the Materials Project or the Crystallography Open Database and relaxing it with the learned potential PET-OMat", "slab": {"atoms": 84, "thickness_A": 18.8, "surface_cell": {"a": 7.68, "b": 7.68, "gamma": 90.0}}}, "ground_state": {"method": "r²SCAN", "program": "dft", "energy_above_hull_meV_per_atom": 0, "magnetic_order": "antiferromagnetic"}, "notes_on_the_results": {"notes": ["The remaining notes are on the crystal's structure and ground state.", "Without a U, the gap in r²SCAN of a compound with moments on an open d shell can be several times too narrow.", "The ground state leaves out spin–orbit coupling, which is strong on Ru, and can change or remove the moments, and with them the order and any gap."]}, "run_times": {"this_property": ["The learned potential PET-OMat, first guess at the structure, which DFT may not use (28 atoms): 10 s on 4 vCPUs (AMD EPYC).", "The learned potential PET-OMat, screening and relaxations of candidate slabs, 6 runs: from 9 s (at most 96 atoms) to 5.5 min (at most 200 atoms, 7 faces) on 16 vCPUs, summing to 12 min.", "r²SCAN relaxation in a fixed cell, 7 runs (spin-polarised, cell with vacuum): from 29 s (56 atoms, 9 k-points, 4 steps) to 7.4 min (252 atoms, 3 k-points, 7 steps) on 16 vCPUs (AMD EPYC), summing to 25 min.", "r²SCAN single point, 13 runs (spin-polarised): from 10 s (28 atoms, 36 k-points) to 11 min (252 atoms, 8 k-points, cell with vacuum) on 16 vCPUs (AMD EPYC), summing to 31 min.", "r²SCAN single point with band energies, 2 runs (spin-polarised, cell with vacuum): 79 s (84 atoms, 9 k-points, bands at 13 k-points) and 19 min (252 atoms, 8 k-points, bands at 11 k-points) on 16 vCPUs (AMD EPYC).", "r²SCAN single point with band energies (28 atoms, 18 k-points, bands at 1 k-point, spin-polarised): 18 s on 4 vCPUs (Intel Xeon).", "HSE06 single point with band energies (28 atoms, 18 k-points, bands at 4 k-points, spin-polarised): 46 s on 16 vCPUs (AMD EPYC).", "HSE06 single point, 2 runs (4 k-points, spin-polarised, cell with vacuum): 1.9 min (56 atoms) and 13 min (112 atoms) on 16 vCPUs (AMD EPYC).", "HSE06 single point (168 atoms, 3 k-points, spin-polarised, cell with vacuum): 13 min on 32 vCPUs (Intel Xeon).", "Together these used 35 vCPU-hours.", "These runs were for 3 cuts of its faces together."]}}